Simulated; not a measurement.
{"formula": "CaAg2Te2", "space_group": "P-3m1", "property": "electric field gradients and quadrupole couplings", "method": {"name": "r²SCAN+rVV10", "program": "dft", "known_error": "In our tests on 74 crystals, 83 quadrupole couplings of various elements lay typically 10% from the measured ones, and within 25% four times in five, though small ones can be far off."}, "notes": ["The gradients are for atoms at rest. Vzz is the tensor's principal value of largest size. A coupling is the size of eQVzz/h, for the isotope's tabulated quadrupole moment Q (Stone, IAEA, INDC(NDS)-0833, 2021).", "Spin–orbit coupling is left out, which can move the gradients at and beside Te. In our tests it moved some heavy elements' by next to nothing, and Bi's in Bi₂Se₃ by over half.", "The remaining notes are on the crystal's structure and ground state.", "r²SCAN+rVV10 puts Cu's and Ag's filled d levels too high, so such a compound's gap is typically 0.6 to 1.1 eV too narrow, and can close.", "With spin–orbit coupling a gap in r²SCAN+rVV10 is usually too narrow, so it needn't be nearer the real one than the gap without."], "values": {"sites": {"Ag": {"Vzz_1e21_V_per_m2": -1.42, "asymmetry": 0.0}, "Ca": {"Vzz_1e21_V_per_m2": 0.24, "asymmetry": 0.0, "Vzz_axis": "along c", "isotope": "43Ca", "quadrupole_coupling_size_MHz": 0.241, "highest_NQR_line_MHz": 0.052}, "Te": {"Vzz_1e21_V_per_m2": 7.12, "asymmetry": 0.0}}}, "structure": {"cell": {"a": 4.551, "c": 7.538}, "sites": [["Ag", "2d", "1/3", "2/3", 0.392], ["Ca", "1a", 0, 0, 0], ["Te", "2d", "1/3", "2/3", 0.7676]], "relaxed_in": "r²SCAN+rVV10", "starting_structure": "a calculated one from the Alexandria database"}, "ground_state": {"method": "r²SCAN+rVV10", "program": "dft", "energy_above_hull_meV_per_atom": 23, "magnetic_order": "none"}, "run_times": {"this_property": ["r²SCAN+rVV10 single point with electric field gradients (5 atoms, 320 k-points): 8 s on 4 vCPUs (AMD EPYC)."]}}